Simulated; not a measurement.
{"formula": "Cu3(TeO3)2Cl2", "space_group": "C2/m", "property": "band gap", "method": {"name": "HSE06, without phonons or spin–orbit coupling, but for the values that name the coupling", "program": "dft", "known_error": "In our tests on nine magnetic oxides of copper, HSE06's gap was always wider than the measured one, by 1.4 eV on average."}, "notes": ["Whether the gap is direct is judged in the zone of the magnetic cell, which is twice as large as the crystal's primitive cell and folds its bands.", "Excitations within a partly filled d shell can absorb light far below this gap.", "That is with the moments along c, and is only an estimate, since a magnet's band edges may be other states in the two methods.", "The remaining notes are on the crystal's structure and ground state.", "r²SCAN binds monovalent Cu in oxides too weakly against divalent Cu and the metal, by about 0.1 eV for each Cu atom in our test against measurement. So it makes Cu₂O unstable against CuO and Cu, though the real one is stable. r²SCAN binds monovalent Cu in halides too weakly against divalent Cu and the metal, by 0.3 to 0.5 eV for each Cu atom in our tests against measurement. So it makes the real CuCl, CuBr and CuI unstable, and halides with less Cu too stable.", "r²SCAN+rVV10 can choose the wrong magnetic order, or give one to a crystal that really has none."], "structure": {"cell": {"a": 9.273, "b": 6.227, "c": 7.797, "beta": 107.84}, "sites": [["Cu", "2a", 0, 0, 0], ["Cu", "4i", 0.4138, 0, 0.1458], ["Te", "4i", 0.1634, 0, 0.7251], ["Cl", "4i", 0.2936, 0, 0.3614], ["O", "4i", 0.3621, 0, 0.8685], ["O", "8j", 0.0818, 0.1958, 0.8608]], "relaxed_in": "r²SCAN+rVV10", "starting_structure": "a calculated one, made by putting other elements into a structure from the Materials Project or the Crystallography Open Database and relaxing it with the learned potential PET-OMat"}, "values": {"band_gap_eV": 3.19, "gap_type": "indirect", "least_direct_gap_eV": 3.4, "band_gap_with_spin_orbit_eV": 3.18, "sizes_of_the_largest_moments_within_atomic_spheres_μB": {"Cu": 0.74}}, "ground_state": {"method": "r²SCAN+rVV10", "program": "dft", "energy_above_hull_meV_per_atom": 21, "band_gap_eV": 1.06, "band_gap_with_spin_orbit_eV": 1.05, "magnetic_order": "antiferromagnetic"}, "notes_on_the_results": {"notes": ["The gap with spin–orbit coupling is HSE06's, less the 0.01 eV that the coupling takes from the gap in r²SCAN+rVV10 on this structure."]}, "run_times": {"this_property": ["HSE06 single point with band energies (26 atoms, 18 k-points, bands at 7 k-points, spin-polarised): 2.1 min on 16 vCPUs (Intel Xeon)."]}}